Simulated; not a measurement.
{"formula": "ScZnGa", "space_group": "P-6m2", "property": "relaxed structure and formation energy", "method": {"name": "r²SCAN", "program": "dft", "known_error": "On alloys and other crystals with few anions or none in our tests, it missed measured formation enthalpies by 0.05 eV per atom and volumes by 1.5% on average. Its competing phases and elements may have used any of our builds. Put on one zero, their energies agreed within 0.13 meV per atom in nine of ten, but about one magnetic run in fifty ended in another state."}, "notes": ["A learned potential took the relaxation's first steps, and DFT finished it. No distortion of lower symmetry was looked for, except any that an order of spins or orbitals brings, so the crystal may be unstable against one.", "The hull is built from a list of measured and predicted phases of these elements, in the same method. Most of those were relaxed by a learned potential and then loosely by DFT, which in a few left the potential's cell as it was.", "In our tests the cohesive energies of 22 transition metals missed by 0.4 eV per atom on average, and a compound carries its elements' errors in proportion.", "The states at the Fermi level are averaged over about 0.1 eV.", "The formation energy is relative to hcp Sc (ferromagnetic in r²SCAN, unlike the real metal; the moments lower that metal by about 40 meV per Sc atom), hcp Zn and α-Ga."], "caution": "Some of these results are doubtful; see the notes after them.", "values": {"formation_energy_eV_per_atom": -0.572, "energy_above_hull_meV_per_atom": 44, "cohesive_energy_eV_per_atom": 3.35, "band_gap_eV": 0.0, "states_at_fermi_level_per_eV_per_atom": 0.56, "unenhanced_sommerfeld_coefficient_mJ_per_K2_per_mol_of_atoms": 1.31, "density_g_per_cm3": 5.77, "volume_Å3_per_atom": 17.26, "magnetic_order": "ferromagnetic", "kind_of_order_is_decided_in_this_method": false, "dimensions_of_bonding": 3, "is_polar": false, "nearest_neighbours_Å": {"Zn–Ga": 2.47, "Sc–Ga": 2.96}, "neighbours": {"Sc": "6 Ga at 2.96 Å, 6 Zn at 2.96 Å and 2 Sc at 3.27 Å", "Zn": "3 Ga at 2.47 Å and 6 Sc at 2.96 Å", "Ga": "3 Zn at 2.47 Å and 6 Sc at 2.96 Å"}, "shortest_distances_of_other_pairs_Å": {"Zn–Zn": 3.27, "Ga–Ga": 3.27}, "lowest_mixture_of_other_formulas": [{"formula": "Sc3Zn4Ga2", "space_group": "C2/m", "share_of_atoms": 0.6, "formation_energy_eV_per_atom": -0.527, "structure_is_from": "Alexandria"}, {"formula": "Sc2ZnGa3", "space_group": "P3m1", "share_of_atoms": 0.4, "formation_energy_eV_per_atom": -0.619, "structure_is_by_analogy": true}], "energy_above_that_mixture_meV_per_atom": -8}, "structure": {"cell": {"a": 4.277, "c": 3.269}, "sites": [["Sc", "1a", 0, 0, 0], ["Zn", "1d", "1/3", "2/3", 0.5], ["Ga", "1f", "2/3", "1/3", 0.5]], "relaxed_in": "r²SCAN", "before_relaxation": {"source": "a calculated one from the Alexandria database", "space_group": "P-6m2", "cell": {"a": 4.313, "c": 3.284}, "sites": [["Sc", "1a", 0, 0, 0], ["Zn", "1d", "1/3", "2/3", 0.5], ["Ga", "1f", "2/3", "1/3", 0.5]]}}, "notes_on_the_results": {"notes": ["The crystal lies 44 meV per atom above another structure of this formula, one from our own calculations in space group P6_3mc. That structure has a formation energy of −0.617 eV per atom and 17.4 Å³ per atom, and is listed with 6 atoms in its primitive cell. On its own mesh of k-points, that structure's gap is zero in r²SCAN.", "The magnetic order is undecided, since the lowest states are too close to rank with confidence. DFT often gives a metal weak moments that the real one lacks, so this one's may not be real."]}, "run_times": {"relaxation_and_ground_state": ["The learned potential PET-MAD, first guess at the structure, which DFT may not use (3 atoms): 16 s on 4 vCPUs (Intel Xeon).", "r²SCAN single point, 8 runs: from 7 s (3 atoms, 704 k-points, light settings) to 16 s (3 atoms, 768 k-points, spin-polarised, light settings) on 4 vCPUs (Intel Xeon), summing to 87 s.", "r²SCAN relaxation (3 atoms, 891 k-points, spin-polarised, 4 steps): 26 s on 4 vCPUs (Intel Xeon).", "r²SCAN relaxation, 3 runs (3 atoms, 5,120 k-points): from 17 s to 19 s (both of those: spin-polarised, 5 steps) on 16 vCPUs, summing to 54 s.", "r²SCAN single point with band energies (3 atoms, 5,120 k-points, bands at 309 k-points, spin-polarised): 49 s on 4 vCPUs (Intel Xeon).", "Together these used 26 vCPU-minutes."]}}